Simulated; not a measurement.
{"formula": "Ni4PdAl5", "space_group": "P4/mmm", "property": "optical response and colour of a metal", "method": {"name": "r²SCAN", "program": "dft", "known_error": "In our tests on 21 metals, its reflectance near 633 nm missed the measured one by 4 percentage points in the median, but by 19 to 28 in copper, TiN and AuAl₂, and in an earlier test by 38 in VN."}, "notes": ["The spectrum is that of independent particles, without local fields or spin–orbit coupling. The free electrons' damping isn't calculated, but taken as 0.1 eV. The transitions between bands are smeared by 0.1 eV, and their lifetimes, which would smooth peaks and dips, are left out.", "A reflectance is a flat surface's at normal incidence, and the colour is that of its mirror reflection in daylight. They and ε are means over polarisations. The film is free-standing and has that mean ε, and the sunlight is AM1.5G. The sphere is far smaller than the wavelength, and a value for a range is a mean over photon energy. The dip is the lowest clear local minimum from 390 to 750 nm, and its place is only rough.", "The lowest plasmon is taken as the first energy at which ε₁ rises through zero with an ε₂ under 2, or under 5 if that zero is sharp. The strongest peak of energy loss can lie far higher. Over 8 eV ε₁ often grazes zero, so the plasmon can be many eV wide, and another zero could have counted. Its energy hasn't been tested against measurement."], "values": {"unscreened_plasma_energy_of_free_electrons_eV": 6.9, "least_unscreened_plasma_energy_over_polarisations_eV": 6.33, "polarisation_of_plasmon_and_onset": "across c", "lowest_plasmon_eV": 17.92, "interband_onset_eV": null, "reflectance_percent": {"450 nm": 46, "550 nm": 32, "633 nm": 34, "650 nm": 38}, "permittivity_at_633_nm": {"ε1": -0.15, "ε2": 5.6}, "dip_in_reflectance": {"wavelength_nm": 590, "reflectance_percent": 30}, "interband_ε2": {"0.5 eV": 26, "0.75 eV": 6.8, "1 eV": 3.6, "1.25 eV": 3.2, "1.5 eV": 3.8, "2 eV": 5.3, "3 eV": 12, "5 eV": 8.8}, "plasmonic_quality_−ε1/ε2_at_633_nm": 0.03, "colour_CIELAB": {"L*": 64, "a*": 4, "b*": -14, "C*": 15}, "sunlight_absorbed_by_an_opaque_piece_percent": 36, "daylight_through_a_10_nm_film_percent": 47, "width_of_hyperbolic_range_eV": 0.0, "absorption_of_a_small_sphere_in_water_um2_per_um3": {"400 to 700 nm": 21, "700 to 1350 nm": 8.6}, "mean_interband_ε2_from_800_to_2500_nm": 6.3}, "structure": {"cell": {"a": 2.887, "c": 14.679}, "sites": [["Ni", "2g", 0, 0, 0.2102], ["Ni", "2g", 0, 0, 0.4039], ["Pd", "1a", 0, 0, 0], ["Al", "1d", 0.5, 0.5, 0.5], ["Al", "2h", 0.5, 0.5, 0.1136], ["Al", "2h", 0.5, 0.5, 0.3067]], "relaxed_in": "r²SCAN", "starting_structure": "a calculated one from the Alexandria database"}, "ground_state": {"method": "r²SCAN", "program": "dft", "energy_above_hull_meV_per_atom": 13, "magnetic_order": "none"}, "notes_on_the_results": {"notes": ["The free electrons' plasma energy is 6.90 eV (7.2 across c and 6.3 along c). The plasmon is given for light polarised across c, where the crystal conducts best. That polarisation's ε₁ first rises through zero at 1.94 eV, but with an ε₂ of 5.6 that is too damped to count as a plasmon. The lowest zero that is sharp, or has little loss, is the plasmon at 17.92 eV.", "Up to 8 eV, the mean ε₂ of the transitions between bands has local peaks of 14 at 2.7 eV and 10 at 4.5 eV. For light polarised across c, the ε₂ of the transitions between bands is already over 1 at 0.3 eV, the lowest energy that is looked at, so no onset is given. A clear window, in which it stays under 1 just above the plasmon, is looked for only where the plasmon lies under 5 eV.", "At 633 nm, by axis, ε is 0.39 + 5.8i across c and −1.2 + 5.3i along c. Depending on the polarisation, it reflects 32% across c and 38% along c, a contrast of 6 points.", "Between 0.5 and 5 eV, a small sphere of it in water absorbs with its most prominent peak at 1.80 eV, where its cross-section for each volume is 38 μm² per μm³ and ε is −2.9 + 4.8i for the polarisation that absorbs most. By 5 eV that cross-section has risen further, to 48. The sphere's plasmon needs ε₁ near −3.5 and a small ε₂.", "From 3.34 eV to 3.61 eV, ε₁ is negative for one polarisation and positive for another, and that is the widest of several such stretches. But to count as hyperbolic it has to be larger in size than ε₂ in both, and no such range is 0.05 eV wide. Within that stretch it comes nearest at 3.52 eV, where ε is 0.55 + 8.0i across c and −0.64 + 8.5i along c."]}, "run_times": {"this_property": ["r²SCAN single point with independent-particle optics (10 atoms, 484 k-points, 242-point k-mesh for the optics, 120 bands, k·p interpolation between the k-points): 96 s on 4 vCPUs (AMD EPYC)."]}}